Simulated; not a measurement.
{"material": "Zn0.67Mg0.33O with Ga on 4.17% of the cation sites and compensating vacancies on 2.08% of the cation sites, stress-free", "series": ["Zn0.67Mg0.33O with 2 X on cation sites and 1 cation vacancy, in a cell of 48 formula units, stress-free: the element X changes", "Zn0.67Mg0.33O with 2n Ga on cation sites and n cation vacancies, in a cell of 48 formula units, stress-free: the number n changes"], "method": "Plane-wave PAW DFT in our DFT code, with static nuclei, in a neutral periodic cell of 48 formula units, Zn29Mg16Ga2O48. Structures were searched with the learned potential PET-MAD, which also proposed the steps, and relaxed on r²SCAN+rVV10's forces at the k-point (¼, ¼, ¼). Values in r²SCAN, PBEsol and LDA are each relaxed again in that functional, on its own lattice, and HSE06's are single points on the r²SCAN+rVV10 structures. Energies, gaps and charges are taken on four k-points that include Γ, after a search for lower electronic states, which also tries spin in the main method, and in the others if the gap is narrow. A gap is between the last filled and the first empty level there, a defect's included. The smooth cutoff is centred at 570 eV, or 510 eV in HSE06. The cell's size and c/a are free, and it keeps its hexagonal shape. The cations are in one fixed quasi-random arrangement. VASP 6.6.1 repeated the r²SCAN+rVV10 points at (¼, ¼, ¼) and 600 eV. Coordinations are Hoppe's effective ones, with their weighted bond lengths. The dopants' and vacancies' sites aren't searched again in the reversed state, so it can differ in energy. Uniform reversal is a climbing elastic band on which the columns of atoms along c are held in step. The atoms are otherwise free. A barrier is its top over the starting state. That top wasn't tested for a second unstable direction, so a lower way may lie beside it. The polarisation is half the charge that a reversal moves along c, by Berry phases. Those phases, and the images' and the reversed state's energies, are at (¼, ¼, ¼). The steepest slope is the field along c at which the band's own path would run downhill throughout. Nothing is relaxed in a field, so it only estimates the intrinsic coercive field. Real films switch by nuclei and moving walls, at lower fields. The free path holds no atoms, and its barrier depends on the cell's size. It was searched with PET-MAD, on which its way between the saddles rests. The other methods have only the saddle that is highest in the main one.", "known_errors": ["The checks against measurements give mean differences, for r²SCAN+rVV10 unless another method is named. Our marks were set beforehand. A value's is in brackets, and changes between compositions or stresses have to be within 50% of their size, with 80% going the right way.", "The polarisation, against the remanent one of AlScN, AlBN, AlYN, AlGdN, GaScN and ZnMgO films: 7% off on 15 values (mark 10%); the changes are 37% off; 6 of 6 go the right way. This met our marks.", "The steepest slope of a uniform reversal's energy against its polarisation, in stress-free cells, against alloy films' coercive fields: 4.0 times as large on 9 values (mark 50%). This missed our marks. In clamped AlScN it's 6 times. Films switch by nuclei and moving walls.", "That slope's relative changes, against those of coercive fields: the changes are 39% off; 12 of 14 go the right way. This met our marks.", "Barriers have no measured values. Other dopants weren't checked, nor the effects of vacancies.", "VASP's r²SCAN+rVV10 differs by 1% on 6 barriers (of 228 meV per formula unit on average).", "In undoped crystals, on 24 barriers (of 409 meV per formula unit on average), the differences from the RPA are 3% for r²SCAN+rVV10, 4% for r²SCAN, 8% for PBEsol, 4% for LDA and 2% for HSE06.", "The free path is searched twice, the second time harder, and the lower sound one is kept. ", "Our DFT code warns that the Berry phases' mesh is coarse, but 2×2×4 k-points changed 7 polarisations by 0.2% at most.", "Another quasi-random arrangement of the dopants changed 12 uniform barriers by 4% on average, and 19 meV per formula unit at most."], "starting_state": {"r²SCAN+rVV10": {"a_A": 3.241, "c_A": 5.146, "c_over_a": 1.588, "mean_u": 0.3861, "least_and_most_buckling_of_a_column_A": [0.23, 0.67], "volume_per_cation_site_A3": 23.4, "by_element": {"Zn": {"coordination": 4.0, "bond_A": 1.969, "bader_charge_e": 1.28}, "Mg": {"coordination": 4.0, "bond_A": 1.961, "bader_charge_e": 1.74}, "Ga": {"coordination": 4.0, "bond_A": 1.862, "bader_charge_e": 1.91}, "O": {"coordination": 3.9, "bond_A": 1.96, "bader_charge_e": -1.43}}}, "gap_eV": {"r²SCAN+rVV10": 1.57, "HSE06": 2.77}}, "uniform_reversal": {"by the layered hexagonal structure": {"motion": "Each buckled layer flattens, and buckles the other way.", "barrier_meV_per_formula_unit": {"r²SCAN+rVV10": 37.7, "r²SCAN": 46.4, "PBEsol": 45.7, "LDA": 41.2, "HSE06": 56.4, "r²SCAN+rVV10 in VASP": 37.3}, "polarisation_uC_per_cm2": {"r²SCAN+rVV10": 81.3, "r²SCAN": 81.2, "PBEsol": 81.4, "LDA": 83.5}, "steepest_slope_as_a_field_there_and_back_MV_per_cm": {"r²SCAN+rVV10": [10.2, 8.9], "r²SCAN": [11.9, 10.4], "PBEsol": [10.8, 9.8], "LDA": [10.7, 9.2]}, "reversed_state's_energy_meV_per_formula_unit": {"r²SCAN+rVV10": -1.7, "r²SCAN": -1.6, "PBEsol": -1.6, "LDA": -1.6}, "r²SCAN+rVV10": {"anions'_mean_travel_against_the_cations_A": 1.181, "effective_charge_of_an_anion_over_that_travel_e": -2.01, "images": {"charge_switched_uC_per_cm2": [0.0, 5.7, 12.9, 22.5, 33.4, 45.3, 78.8, 116.0, 128.0, 139.6, 149.6, 156.9, 162.7], "energy_meV_per_formula_unit": [0.0, 4.5, 15.2, 27.2, 35.2, 37.8, 25.4, 31.6, 29.6, 22.8, 11.9, 2.4, -1.7], "largest_force_left_eV_per_A": 0.03}}, "top": {"r²SCAN+rVV10": {"a_A": 3.377, "c_A": 4.553, "c_over_a": 1.348, "mean_u": 0.4537, "least_and_most_buckling_of_a_column_A": [0.07, 0.24], "volume_per_cation_site_A3": 22.49, "by_element": {"Zn": {"coordination": 4.1, "bond_A": 1.993, "bader_charge_e": 1.29}, "Mg": {"coordination": 4.3, "bond_A": 1.994, "bader_charge_e": 1.74}, "Ga": {"coordination": 4.3, "bond_A": 1.908, "bader_charge_e": 1.94}, "O": {"coordination": 4.1, "bond_A": 1.988, "bader_charge_e": -1.44}}}, "gap_eV": {"r²SCAN+rVV10": 2.01, "HSE06": 3.25}}}}, "lowest_free_path_found": {"search": "PET-MAD relaxed 10 paths, towards 1 reversed state. The one that was kept, by its r²SCAN+rVV10 top, began as the route by the layered hexagonal structure, taken as a moving front. It has 3 high summits in PET-MAD, of which r²SCAN+rVV10 refined 1.", "barrier_meV_per_formula_unit": {"r²SCAN+rVV10": 33.8, "r²SCAN": 42.4, "PBEsol": 41.8, "LDA": 37.2, "HSE06": 52.1, "r²SCAN+rVV10 in VASP": 33.5}, "r²SCAN+rVV10": {"barrier_eV_per_cell": 1.62, "barrier_over_the_lowest_uniform_one": 0.9, "columns_at_the_top": {"under a fifth of the way": 0, "on their way": 24, "over four fifths of the way": 0}}, "top": {"r²SCAN+rVV10": {"a_A": 3.377, "c_A": 4.559, "c_over_a": 1.35, "mean_u": 0.4578, "least_and_most_buckling_of_a_column_A": [-0.2, 0.32], "volume_per_cation_site_A3": 22.51, "by_element": {"Zn": {"coordination": 4.0, "bond_A": 1.99, "bader_charge_e": 1.29}, "Mg": {"coordination": 4.4, "bond_A": 2.002, "bader_charge_e": 1.74}, "Ga": {"coordination": 4.4, "bond_A": 1.905, "bader_charge_e": 1.94}, "O": {"coordination": 4.1, "bond_A": 1.989, "bader_charge_e": -1.44}}}, "gap_eV": {"r²SCAN+rVV10": 2.0, "HSE06": 3.26}}}, "changes": {"from": "ZnO with Mg on 33.3% of the cation sites, stress-free", "the barrier to uniform reversal by the layered hexagonal structure, in meV per formula unit": {"r²SCAN+rVV10": -13.5, "r²SCAN": -13.4, "PBEsol": -13.6, "LDA": -15.2, "HSE06": -13.6, "methods_agree_on_the_sign": "yes"}, "the barrier on the lowest free path found, in meV per formula unit": {"r²SCAN+rVV10": -17.3, "r²SCAN": -17.4, "PBEsol": -17.5, "LDA": -19.1, "HSE06": -17.9, "methods_agree_on_the_sign": "yes", "note": "The two paths differ in kind, as only one has its rows in step at its top."}, "the polarisation that reverses by the layered hexagonal structure, in μC/cm²": {"r²SCAN+rVV10": -1.2, "r²SCAN": -1.0, "PBEsol": -1.2, "LDA": -1.4, "methods_agree_on_the_sign": "yes"}}, "r²SCAN+rVV10_structure_at_the_top_by_the_layered_hexagonal_structure": {"cell_A": [[10.132, 0.0, 0.0], [0.0, 11.699, 0.0], [0.0, 0.0, 9.107]], "fractional_positions": {"Zn": "0.9994 0.0001 0.9849; 0.1710 0.2519 0.9780; 0.0024 0.1664 0.2306; 0.0010 0.9970 0.4803; 0.1636 0.2521 0.4858; 0.0005 0.1676 0.7365; 0.1655 0.4193 0.7155; 0.1646 0.9144 0.2306; 0.9998 0.6596 0.7158; 0.1662 0.9172 0.7367; 0.3321 0.1710 0.2411; 0.5021 0.4153 0.2414; 0.5024 0.2496 0.4900; 0.3336 0.4969 0.9886; 0.4984 0.7522 0.9849; 0.5040 0.9180 0.2342; 0.5004 0.7491 0.4807; 0.4982 0.9149 0.7331; 0.8340 0.2545 0.9905; 0.6672 0.1672 0.2276; 0.6661 0.9997 0.4903; 0.8331 0.2428 0.4772; 0.6692 0.1704 0.7399; 0.6688 0.4927 0.9896; 0.8324 0.9133 0.2329; 0.6640 0.5057 0.4784; 0.8274 0.7500 0.4933; 0.6643 0.6640 0.7469; 0.8357 0.9177 0.7346", "Mg": "0.1618 0.4186 0.2459; 0.9987 0.4991 0.9701; 0.1614 0.7481 0.9755; 0.1664 0.7516 0.4882; 0.3326 0.0016 0.9878; 0.4981 0.2521 0.9763; 0.3331 0.9982 0.4783; 0.3325 0.1655 0.7264; 0.4999 0.4195 0.7262; 0.3335 0.6677 0.2288; 0.3312 0.5014 0.4778; 0.3343 0.6651 0.7371; 0.6683 0.0005 0.9764; 0.8425 0.4218 0.2673; 0.8387 0.7486 0.9716; 0.6678 0.6665 0.2194", "Ga": "0.9975 0.6633 0.2457; 0.8371 0.4180 0.7054", "O": "0.9981 0.9985 0.2110; 0.1670 0.2515 0.2051; 0.0007 0.1631 0.4575; 0.1742 0.4117 0.4583; 0.0007 0.0005 0.7077; 0.1653 0.2495 0.7123; 0.9987 0.1673 0.9622; 0.1686 0.4180 0.9556; 0.9970 0.5086 0.1954; 0.1567 0.7422 0.2051; 0.9964 0.6806 0.4531; 0.1676 0.9153 0.4546; 0.9940 0.4958 0.7284; 0.1665 0.7489 0.7114; 0.0005 0.6650 0.9554; 0.1674 0.9158 0.9648; 0.3335 0.0014 0.2142; 0.4986 0.2510 0.2012; 0.3355 0.1659 0.4701; 0.5006 0.4163 0.4706; 0.3322 0.9974 0.7044; 0.5018 0.2507 0.7185; 0.3344 0.1646 0.9491; 0.5003 0.4195 0.9492; 0.3349 0.4999 0.2190; 0.4994 0.7519 0.2090; 0.3317 0.6701 0.4545; 0.5018 0.9166 0.4616; 0.3341 0.5030 0.7000; 0.5020 0.7470 0.7100; 0.3318 0.6666 0.9633; 0.4985 0.9179 0.9584; 0.6693 0.9993 0.1995; 0.8362 0.2571 0.2169; 0.6640 0.1633 0.4552; 0.8228 0.4107 0.4846; 0.6673 0.0021 0.7201; 0.8346 0.2545 0.7065; 0.6685 0.1689 0.9648; 0.8305 0.4146 0.9356; 0.6726 0.4959 0.2157; 0.8435 0.7444 0.1974; 0.6667 0.6693 0.4439; 0.8302 0.9161 0.4604; 0.6740 0.5002 0.7080; 0.8306 0.7481 0.7196; 0.6670 0.6646 0.9747; 0.8346 0.9155 0.9590"}}, "run_times": ["one route's r²SCAN+rVV10 relaxations and elastic bands in our DFT code, with starts and steps from PET-MAD (95 atoms): 632 s on 8 vCPUs (AMD EPYC 9755).", "a search for paths with PET-MAD, and its r²SCAN+rVV10 saddles in our DFT code, 2 runs (95 atoms): 1,413 to 3,821 s each on 16 vCPUs (Intel Xeon 6975P-C).", "r²SCAN+rVV10 single points in our DFT code, with a search for lower electronic states and Bader charges (95 atoms): 749 s on 8 vCPUs (AMD EPYC 9755).", "the phases, bands and saddle relaxed again in r²SCAN, in our DFT code, with steps from PET-MAD (95 atoms): 435 s on 8 vCPUs (AMD EPYC 9755).", "r²SCAN single points in our DFT code, with a search for lower electronic states (95 atoms): 130 s on 8 vCPUs (AMD EPYC 9755).", "the phases, bands and saddle relaxed again in PBEsol, in our DFT code, with steps from PET-MAD (95 atoms): 376 s on 8 vCPUs (AMD EPYC 9755).", "PBEsol single points in our DFT code, with a search for lower electronic states (95 atoms): 90 s on 8 vCPUs (AMD EPYC 9755).", "the phases, bands and saddle relaxed again in LDA, in our DFT code, with steps from PET-MAD (95 atoms): 528 s on 8 vCPUs (AMD EPYC 9755).", "LDA single points in our DFT code, with a search for lower electronic states (95 atoms): 114 s on 8 vCPUs (AMD EPYC 9755).", "HSE06 single points in our DFT code, with a search for lower electronic states (95 atoms): 41 s on one H100.", "r²SCAN+rVV10 single points in our DFT code, with a search for lower electronic states and Berry phases (95 atoms): 226 s on 8 vCPUs (AMD EPYC 9755).", "r²SCAN single points in our DFT code, with a search for lower electronic states and Berry phases (95 atoms): 228 s on 8 vCPUs (AMD EPYC 9755).", "PBEsol single points in our DFT code, with a search for lower electronic states and Berry phases (95 atoms): 176 s on 8 vCPUs (AMD EPYC 9755).", "LDA single points in our DFT code, with a search for lower electronic states and Berry phases (95 atoms): 154 s on 8 vCPUs (AMD EPYC 9755)."]}